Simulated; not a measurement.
{"formula": "Ba3Sc4O9", "space_group": "R-3m", "property": "point defect", "of": {"defect": "interstitial Sc"}, "method": {"name": "HSE06 supercell at one k-point, with the atoms held where r²SCAN left them after a search in PBEsol, and corrected for its size", "program": "VASP 6.6.1, with our DFT code for the band gap and the permittivities, and pydefect 0.10.1 for the correction", "known_error": "This sort of defect wasn't checked systematically, but donors' levels deeper than 0.1 eV were 0.3 eV from measured ones on average, and anion vacancies' 0.5 eV."}, "notes": ["Charges from +3 to −1 were calculated, in a supercell of 64 atoms whose images lie 10.4 Å apart. There, at one mean-value k-point, away from Γ, VASP relaxed 15 defect structures with PBEsol, and then, with r²SCAN, the best at each charge that the defect held. A relaxation stops, often at its first step in the second functional, once it is predicted to gain under 4 meV more in the first or 8 meV in the second, and that gain is counted. One that runs out of steps may have up to 50 meV left. The size correction (after Kumagai and Oba) uses a static permittivity of 24 to 31 by axis.", "Where Sc has a partly filled d or f shell, its levels are less sure, since its structures and spins are r²SCAN's, and a hybrid too can misplace such a shell.", "Each charge's spin was chosen in PBEsol, at a k-point that splits degenerate levels, so a higher one may be the true one. Only its likeliest places were calculated, so a lower one may have been missed. Only the nearest neighbours are listed, so longer bonds may be left out.", "The remaining notes are on the crystal's structure and ground state.", "The gap in r²SCAN is typically 20 to 30% too narrow, by our tests."], "caution": "Some of these results are doubtful; see the notes after them.", "structure": {"cell": {"a": 5.789, "c": 23.816}, "sites": [["Ba", "3a", 0, 0, 0], ["Ba", "6c", 0, 0, 0.4211], ["Sc", "6c", 0, 0, 0.1577], ["Sc", "6c", 0, 0, 0.2821], ["O", "9e", 0.5, 0, 0], ["O", "18h", 0.1614, 0.8386, 0.7769]], "relaxed_in": "r²SCAN", "starting_structure": "a calculated one, made by putting other elements into a structure from the Materials Project or the Crystallography Open Database and relaxing it with the learned potential PET-OMat"}, "values": {"host_band_gap_eV": 4.95, "stable_charges": null, "transition_levels": [{"charges": "+3/+2", "above_valence_band_eV": 4.01, "below_conduction_band_eV": 0.94}, {"charges": "+2/0", "above_valence_band_eV": null, "below_conduction_band_eV": null}, {"charges": "0/-1", "above_valence_band_eV": 4.62, "below_conduction_band_eV": 0.34}]}, "ground_state": {"method": "r²SCAN", "program": "our DFT code", "energy_above_hull_meV_per_atom": 0, "magnetic_order": "none"}, "notes_on_the_results": {"notes": ["VASP then ran HSE06 on five of the defect's structures and on the perfect cell, with the atoms held. Those are the states that were stable in r²SCAN or might become so, and the hybrid hasn't tested any other charge. The valence-band top is the perfect cell's highest level, moved by r²SCAN's step from its k-point to the true top, and the gap of 5.0 eV is HSE06's by our DFT code.", "At a charge of +1 it was run only without spin, between two states that have spin. So a lower state there may have been missed, and the level that skips it isn't settled.", "As the Fermi level rises through the gap, the defect's charge seems to go from +3 to +2, then 0, then −1. (+3/+2) lies 4.01 eV above the valence-band top and 0.94 eV below the conduction-band bottom. (+2/0) isn't settled, and came out 4.56 eV above the valence-band top and 0.39 eV below the conduction-band bottom. It takes more than one electron at once (negative U), and there the charge +1 lies 0.16 eV higher. (0/−1) lies 4.62 eV above the valence-band top and 0.34 eV below the conduction-band bottom.", "Counting from the valence-band top, the study from r²SCAN's energies, in the same gap, has (+3/+2) at 3.91 eV; (+2/−1) at 4.43 eV.", "At a charge of +3, it has 5 O at 1.98 to 2.21 Å, and one Ba atom has moved 0.9 Å away from it. At a charge of +2, with one unpaired electron and 75% of the atoms' spin on two Sc, it has 5 O at 1.99 to 2.30 Å, and one Ba atom has moved 0.9 Å away from it. At a charge of 0, with one unpaired electron and 65% of the atoms' spin on one Sc, it has 6 O at 2.25 to 2.73 Å, 2 Sc at 2.53 to 2.58 Å and 2 Ba at 2.64 Å. At a charge of −1, it has 6 O at 2.27 to 2.69 Å, 2 Sc at 2.56 Å and 2 Ba at 2.62 Å.", "HSE06 often makes so wide a gap too narrow, by a few tenths of an eV or, in the widest, by over 2 eV, so levels may lie further from one edge or both than is given, and one just inside the true gap may be missed."]}, "run_times": {"this_property": ["Our DFT code, r²SCAN single point (16 atoms, 49 k-points): 5 s on 4 vCPUs (AMD EPYC).", "Our DFT code, HSE06 single point with band energies (16 atoms, 25 k-points, bands at 4 k-points): 52 s on 16 vCPUs (AMD EPYC).", "Our DFT code, r²SCAN single point with band energies (16 atoms, 108 k-points, bands at 4 k-points): 9 s on 4 vCPUs (AMD EPYC).", "Our DFT code, r²SCAN DFPT Γ-point phonons, permittivity and Born charges with their ground state (16 atoms, 49 k-points, further k-points of its own for the field's response): 27 s on 16 vCPUs (AMD EPYC).", "pydefect, finite-size charge corrections, 21 runs: 2 to 3 s each on 4 vCPUs (AMD EPYC), summing to 53 s.", "Its runs, timed or not, include those on the perfect crystal, and the semilocal search for the defect's structures."]}}